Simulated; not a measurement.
{"property": "capture of carriers at a defect's level", "host": "wurtzite ZnO", "formula": "ZnO", "space_group": "P6_3mc", "defect": "N on a site of O next to Na on a site of Zn", "symbol": "N_O–Na_Zn", "level": "(+3/+2)", "method": "Every value is calculated by DFT, and not measured, in our plane-wave PAW DFT code. Each is under its method's name: the screened hybrid HSE06; DD-r²SCAN, which is r²SCAN with a share of 1/ε∞ = 0.229 of unscreened exact exchange; the middle-range hybrid HISS; or plain r²SCAN, whose gap is too narrow. The cell has 140 sites, on r²SCAN's lattice, with one mean-value k-point and smooth cutoffs centred on 510 eV (HSE06 and HISS) and 540 eV (DD-r²SCAN and r²SCAN). Each charge's start came from a search of many sites, shapes and spins in r²SCAN and HSE06, on an earlier build. HSE06 relaxed those starts. To find two states that a downhill path joins, one charge's structure is then given the other charge and relaxed. Each method relaxed both states at those spins, and followed each along the line through the minima, with closed shells kept unpolarised. Lower electronic states were searched for at both minima's structures, and not at the other points. The points take a looser SCF tolerance than the default, which moved a test's energy by under 0.2 meV. Where the carrier leaves its orbital on the defect, the difference of the two curves is extended as a straight line. Levels have Kumagai and Oba's correction (Phys. Rev. B 89, 195205), and count from that method's own band edges. The ions beyond the cell are added, as a second vibration that a point charge displaces, to the relaxation energies, Huang–Rhys factors, light, barriers and cross-sections. Cross-sections follow Alkauskas, Yan and Van de Walle (Phys. Rev. B 90, 075202), on each method's anharmonic curves. All take HSE06's electron–phonon coupling with the bands within 26 meV of the edge, uncorrected for the cell's charge, and a point charge's Sommerfeld factor at HSE06's harmonic mean mass. That analysis is by our own code. There is no spin–orbit coupling, dispersion term, vibrational entropy or narrowing of the gap by vibrations.", "lab_check": {"result": "This kind missed most of the marks that were set before it was compared with measurements. Only its levels passed. The figures are HSE06's, mostly for Si, Ge and GaN, and no gate oxide or silicon nitride was checked.", "levels": "Passed in HSE06 and DD-r²SCAN, and missed in the other two. 55 of 57 were found, and missed by 0.13 eV on average (10% of the gap), and by up to 0.67. DD-r²SCAN's missed by 0.13, HISS's by 0.18 and r²SCAN's by 0.28. Differences within a host missed by 0.14 eV, which is 90% of their mean size, though those over 0.2 eV had the right sign in 93% of pairs. The only three in oxides (Ga₂O₃ and ZnO) were all about 0.4 eV too shallow (34 to 71% of their depth). HSE06's gaps of GaN and AlN are 8% too narrow, and the other hybrids' 5 to 16% too wide. Oxides' gaps may be further off.", "relaxation_energies": "Missed. 20 were too large by 0.17 eV on average (53% of the measured mean), as an offset and not a factor, and the other hybrids' were larger still. In GaN about 0.07 eV of that comes from how the measured ones are defined. Changes within a host were good to 28%, and those over 0.1 eV had the right sign in 96% of pairs. Ten phonon energies were 37% too low, largely as they leave out the ions beyond the cell.", "light": "Missed. All 16 energies were too low, by 0.45 eV on average (17%; DD-r²SCAN's missed by 12% and HISS's by 11%) and by up to 1.3 in ZnO, though changes over 0.2 eV within a host all had the right sign. Ten widths in GaN were within 11% on average, but their order was unreliable.", "cross_sections": "Missed badly. 30 of 44 got a value. The 16 that release under three times their relaxation energy were off by a median factor of 10, and by up to 10⁵. The other 14 were off by a median factor of about 6,000, and by up to 10¹⁰ or more, nearly all too low, as were all 7 at attractive centres.", "barriers": "Missed. The cross-sections' own had a value for only 11, which missed by 0.02 eV on average, or as much as their size. Of the 16 classical barriers on the curves, 8 were under 0.1 eV, and the rest were 0.12 to 2.3 eV. So a high barrier or a small cross-section here doesn't show that the real capture is slow."}, "known_error": "A random sample, of 69 levels of 25 defects, was repeated in HSE06 in a cell about twice as large, at one k-point. In gaps over 2 eV the levels moved by 0.3% of the gap on average, the relaxation energies by 1.5% of their mean and the barriers by 5% of theirs. In narrower gaps those were 1.3%, 7% and 27%, the last mostly in a few cases. Cross-sections typically moved under twofold, but at worst by over 10⁵ (in Ge). By the later, fuller set of those repeats, about one in nine distances between the minima, and one in seven Huang–Rhys factors, moved by 10% or more. Searching 26 crossings in all coordinates changed their barriers by about 20% of their mean, and lowered 5 by over 0.1 eV. In a small cell, VASP's HSE06 repeated 172 sums of the two relaxation energies to 0.3% of their mean in the wider gaps, and to 0.5% in the narrower. In one more it ended in another electronic state, and was 55% higher. A barrier that rests on an extended curve is rough. Searching 61 defects again, with three times the random moves, found a lower state at 7 of their 183 stable charges (4%).", "definitions": "Q is the mass-weighted distance along the straight line from the higher charge's minimum (x = 0) to the lower's (x = 1). A charge's relaxation energy is its energy at the other's structure above its own minimum. Its phonon energy is from the cell's curvature along Q about that minimum, and its Huang–Rhys factor counts the phonons in its relaxation. A barrier on the curves is the least classical energy at which the two states meet, with the carrier at its band's edge. Tunnelling or a crossing off the line can make a real activation energy far lower, and a repulsive centre's field adds to it. Marcus's is (released − λ)²/4λ, for the mean relaxation energy λ, where the two are within twofold. A capture is inverted if it releases more than the final charge's relaxation energy. Light's energies are vertical ones, between the level and that band's edge. They're given where they lie in the gap and both charges keep the carrier on the defect, and don't show that it glows. A width is at half height, for a Gaussian. It takes one vibration along the line for all those in the cell, and so is narrower than they would give wherever soft and stiff ones both take part. A cross-section is for direct capture by many phonons alone, into one final structure, and is the coefficient over √(3kT/m), with the density-of-states mass. It leaves out capture through excited or hydrogen-like states, other vibrations, Auger capture and light, so a real one can be far larger. The carrier is taken to be in its band, though many oxides trap holes by themselves. A host's atom between the sites, with an empty site beside it, has sometimes just swung aside by about 1 Å, with its bonds whole. A small v is a vacancy.", "notes_with_values_in_HSE06_unless_they_name_another_method": ["Some of these results are doubtful; see the notes after them."], "band_gap_eV": {"HSE06": 2.54, "DD-r²SCAN": 3.35, "HISS": 3.46, "r²SCAN": 1.26}, "level_above_valence_band_eV": {"HSE06": -0.03, "DD-r²SCAN": 0.21, "HISS": 0.28, "r²SCAN": -0.8}, "distance_between_the_minima_u½Å": {"HSE06": 4.51, "DD-r²SCAN": 4.68, "HISS": 4.76, "r²SCAN": 2.98}, "longest_move_of_an_atom_Å": {"HSE06": 0.44, "DD-r²SCAN": 0.49, "HISS": 0.52, "r²SCAN": 0.31}, "part_of_each_relaxation_energy_from_ions_beyond_the_cell_eV": 0.21, "states": [{"charge": 3, "net_spin_μB": 1, "structure_in_HSE06": "One N lies 0.53 Å from a 4-fold site of O, with 1 O at 1.14 Å. One Na lies between the sites, with 5 O at 2.15 to 2.73 Å and 2 Zn at 2.67 to 2.74 Å. A 4-fold site of O is empty, 3.19 Å from the N and 1.64 Å from the Na. A 4-fold site of Zn is empty, 1.81 Å from the N and 1.18 Å from the Na. The two empty sites are 1.97 Å apart. Those two atoms are 2.97 Å apart. Of the host's other atoms, these have drawn apart: Zn–O from 1.98 to 3.08 Å and Zn–O from 1.97 to 3.13 Å.", "relaxation_is_a_rough_one_from_an_extended_curve_in": "HSE06, DD-r²SCAN, HISS and r²SCAN", "relaxation_energy_eV": {"HSE06": 1.12, "DD-r²SCAN": 1.14, "HISS": 1.45, "r²SCAN": 0.58}, "phonon_energy_meV": {"HSE06": 21, "DD-r²SCAN": 21, "HISS": 22, "r²SCAN": 14}, "Huang_Rhys_factor": {"HSE06": 46.0, "DD-r²SCAN": 47.0, "HISS": 58.0, "r²SCAN": 30.0}}, {"charge": 2, "net_spin_μB": 2, "structure_in_HSE06": "One N lies 0.40 Å from a 4-fold site of O, with 1 O at 1.24 Å, 2 Zn at 2.08 to 2.10 Å and 1 Na at 2.77 Å. One Na lies 0.74 Å from a 4-fold site of Zn, with 3 O at 2.12 to 2.21 Å and 1 N at 2.77 Å. A 4-fold site of O is empty, 3.37 Å from the N and 1.65 Å from the Na. Those two atoms are 2.77 Å apart. Of the host's other atoms, these have drawn apart: Zn–O from 1.98 to 2.76 Å and Zn–O from 1.97 to 2.99 Å.", "relaxation_energy_eV": {"HSE06": 1.59, "DD-r²SCAN": 1.7, "HISS": 1.8, "r²SCAN": 0.86}, "phonon_energy_meV": {"HSE06": 26, "DD-r²SCAN": 26, "HISS": 27, "r²SCAN": 26}, "Huang_Rhys_factor": {"HSE06": 56.0, "DD-r²SCAN": 60.0, "HISS": 61.0, "r²SCAN": 28.0}}], "electron_capture": {"reaction": "N_O–Na_Zn(+3) + e⁻ → N_O–Na_Zn(+2)", "centre": "attractive", "energy_released_eV": {"HSE06": 2.58, "DD-r²SCAN": 3.14, "HISS": 3.18, "r²SCAN": 2.06}, "barrier_rests_on_an_extended_curve_in": "HSE06, DD-r²SCAN, HISS and r²SCAN", "Marcus's_barrier_eV": {"HSE06": 0.27, "DD-r²SCAN": 0.52, "HISS": 0.37, "r²SCAN": 0.62}, "emitted_light_eV": {"HSE06": 0.98, "DD-r²SCAN": 1.44, "HISS": 1.38, "r²SCAN": 1.2}, "its_width_at_0_K_eV": {"HSE06": 0.51, "DD-r²SCAN": 0.52, "HISS": 0.52, "r²SCAN": 0.48}, "doubts_on_the_cross_section": "The coupling along the line is very weak, as it is where symmetry forbids it, so other vibrations, or a band just past the edge, may carry the capture. An attractive centre often captures much faster through its hydrogen-like states.", "direct_multiphonon_cross_section_at_300_K_cm²": {"HSE06": 3.7e-18, "DD-r²SCAN": 5.4e-20, "HISS": 7.8e-20, "r²SCAN": 1.7e-19}, "its_range_among_the_hybrids_in_decades": 1.8, "in_HSE06": {"coupling_eV_per_u½Å": 0.0035, "coupling_taken_at": "N_O–Na_Zn(+3)", "Sommerfeld_factor_at_300_K": 27.0, "coefficient_at_300_K_cm³_per_s": 8.8e-11, "cross_section_cm²": {"150 K": 7.5e-19, "450 K": 8.7e-18}, "its_activation_energy_near_300_K_eV": 0.06}}, "hole_capture": {"reaction": "N_O–Na_Zn(+2) + h⁺ → N_O–Na_Zn(+3)", "centre": "repulsive", "energy_released_eV": {"HSE06": -0.03, "DD-r²SCAN": 0.21, "HISS": 0.28, "r²SCAN": -0.8}, "Marcus's_barrier_eV": {"HSE06": 0.36, "DD-r²SCAN": 0.26, "HISS": 0.28, "r²SCAN": 0.81}, "absorbed_light_that_frees_the_carrier_eV": {"HSE06": 1.56, "DD-r²SCAN": 1.91, "HISS": 2.08, "r²SCAN": 0.06}, "doubts_on_the_cross_section": "A point charge overstates the repulsion of so heavy or weakly screened a carrier.", "direct_multiphonon_cross_section_at_300_K_cm²": {"HSE06": "under 1e-24", "DD-r²SCAN": "under 1e-24", "HISS": "under 1e-24"}, "in_HSE06": {"coupling_eV_per_u½Å": 0.004, "coupling_taken_at": "N_O–Na_Zn(+3)", "Sommerfeld_factor_at_300_K": 7.1e-06}}, "agreement_between_methods": {"the_level_lies": {"outside the gap": "HSE06 and r²SCAN", "in the gap's lower half": "DD-r²SCAN and HISS"}, "the_lower_barrier_on_the_curves_is": {"the electron's": "HSE06 and r²SCAN", "neither, within 0.05 eV or both too high": "DD-r²SCAN and HISS"}, "the_electron's_capture_is": {"inverted": "HSE06, DD-r²SCAN, HISS and r²SCAN"}, "the_hole's_capture_is": {"not inverted": "HSE06, DD-r²SCAN, HISS and r²SCAN"}, "range_of_λ_among_the_hybrids_as_percent_of_its_mean": 18}, "atoms_in_HSE06": {"orbital_that_takes_the_carrier": "By Löwdin's projections at x = 0.5 and one k-point, which can make like atoms differ, it has 50% on N1 (mostly p) and 30% on O1 (mostly p), and 2% on the half of the atoms that is furthest from the defect.", "bonds_and_near_distances_that_change_most_Å_from_+3_to_+2": ["O4–Na1 2.677 → 3.102", "Zn5–O1 2.522 → 2.111", "O5–Na1 2.728 → 3.120", "Zn2–N1 2.446 → 2.097", "Zn4–Na1 2.736 → 3.025", "Zn1–N1 2.334 → 2.080"], "columns": "atom | place at x = 0, in Å from the defect's middle | move to x = 1, in Å | moments at x = 0 and 1, in μB | Bader charges likewise", "nearest_atoms": ["N1 | 0.74 1.68 -0.55 | -0.07 0.27 -0.04 | 0.55 1.03 | 0.39 -0.14", "Na1 | 0.12 -1.00 0.57 | 0.07 0.42 -0.12 | 0.01 0.01 | 0.87 0.87", "O1 | -0.18 1.28 -0.02 | -0.17 0.22 -0.06 | 0.33 0.63 | -0.50 -0.64", "O2 | 2.05 -0.89 -0.38 | 0.06 -0.05 -0.01 | 0.00 0.01 | -1.32 -1.33", "O3 | 0.33 0.12 2.41 | 0.02 -0.02 0.07 | 0.00 0.00 | -1.31 -1.32", "Zn1 | 2.31 3.11 0.43 | -0.12 -0.10 -0.06 | 0.04 0.08 | 1.28 1.30", "Zn2 | 0.42 1.99 -2.95 | 0.02 0.03 0.28 | 0.02 0.08 | 1.30 1.31", "Zn3 | -3.27 0.37 0.47 | -0.01 0.02 -0.01 | 0.00 0.00 | 1.26 1.26", "Zn4 | -1.32 -3.32 0.44 | 0.04 0.10 0.01 | 0.00 0.00 | 1.23 1.23", "O4 | -1.22 -2.63 2.21 | -0.01 -0.03 0.05 | 0.00 0.00 | -1.31 -1.30", "O5 | 0.40 -3.56 -0.33 | 0.01 -0.03 -0.01 | 0.00 0.00 | -1.30 -1.30", "Zn5 | -1.69 3.22 0.54 | 0.08 -0.12 -0.07 | 0.01 0.03 | 1.29 1.32"]}, "curves_in_HSE06": {"columns": "x | Q in u½Å | the cell's energy in eV above its own minimum, of N_O–Na_Zn(+3) | of N_O–Na_Zn(+2). Brackets mark a point that the curve leaves out, as one charge's electrons are changing their state there or before it, and a dash one that wasn't obtained.", "points": ["-1.34 | -6.05 | 2.637 | –", "-1.02 | -4.61 | 1.428 | –", "-0.70 | -3.15 | 0.624 | –", "-0.37 | -1.66 | 0.163 | (2.330)", "0.00 | 0.00 | 0.000 | 1.386", "0.25 | 1.13 | 0.065 | 0.805", "0.50 | 2.26 | 0.248 | 0.371", "0.75 | 3.38 | 0.521 | 0.097", "1.00 | 4.51 | (0.716) | 0.000", "1.30 | 5.88 | (0.881) | 0.162", "1.58 | 7.12 | (1.335) | 0.629", "1.84 | 8.30 | (2.130) | 1.438", "2.09 | 9.42 | (3.332) | 2.652"]}, "host_crystal": {"primitive_cell_Å": ["3.2354 0.0000 0.0000", "-1.6177 2.8020 0.0000", "0.0000 0.0000 5.2115"], "supercell_matrix": [[2, 4, -1], [1, -3, -1], [-4, -3, -1]], "nearest_image_Å": 12.4, "means_over_directions_in_r²SCAN": {"optical_permittivity": 4.36, "static_permittivity": 9.08, "mean_longitudinal_optical_phonon_meV": 70}, "masses_of_one_band_and_valley_in_HSE06": {"electron": {"density_of_states": 0.25, "harmonic_mean": 0.25}, "hole": {"density_of_states": 1.7, "harmonic_mean": 0.7}}}, "notes_on_the_results": {"notes_with_values_in_HSE06_unless_they_name_another_method": ["This N_O–Na_Zn(+3) lies 0.54 eV above the lowest that was found at that charge, and so is metastable. The level between the two charges' lowest states is at 0.50 eV from the valence band's edge.", "In N_O–Na_Zn(+3), Na has left its site.", "N_O–Na_Zn(+3) is never the lowest charge (a negative U), by at least 0.11 eV: +4 and +2 are equal at 0.61 eV from the valence band's edge.", "In HSE06 and r²SCAN the level lies outside the gap, so one of the two charges would give up its carrier to a band."]}, "run_times": ["HSE06 relaxation and search for lower electronic states in our DFT code, 4 runs (140 atoms): 22 to 43 s each on one H100.", "HSE06 in our DFT code: both charges' relaxations, the points of both curves, and the searches for lower electronic states (140 atoms): 229 s on one H100.", "HSE06 relaxation of the perfect supercell, and band edges in the primitive cell, in our DFT code (140 atoms): 13 s on one H200.", "HSE06 electron–phonon couplings with the band edges in our DFT code (140 atoms): 95 s on one H100.", "DD-r²SCAN in our DFT code: both charges' relaxations, the points of both curves, and the searches for lower electronic states (140 atoms): 386 s on one H100.", "DD-r²SCAN relaxation of the perfect supercell, and band edges in the primitive cell, in our DFT code (140 atoms): 17 s on one H200.", "HISS in our DFT code: both charges' relaxations, the points of both curves, and the searches for lower electronic states (140 atoms): 389 s on one H100.", "HISS relaxation of the perfect supercell, and band edges in the primitive cell, in our DFT code (140 atoms): 26 s on one H200.", "r²SCAN in our DFT code: both charges' relaxations, the points of both curves, and the searches for lower electronic states (140 atoms): 1,017 s on 32 vCPUs (Intel Xeon 6975P-C).", "r²SCAN relaxation of the perfect supercell, and band edges in the primitive cell, in our DFT code (140 atoms): 12 s on 32 vCPUs (AMD EPYC)."]}